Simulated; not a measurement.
{"formula": "Pd3S", "space_group": "Cmcm", "property": "dilute substitutional solute", "of": {"solute": "La", "on_the_site_of": "Pd"}, "method": {"name": "r²SCAN supercell, relaxed in a fixed cell and corrected for its strain", "program": "dft", "known_error": "In pure non-magnetic metals, plain r²SCAN missed 22 measured heats of solution by 0.13 eV on average and up to 0.5, 32 changes of volume by 0.6 Å³ and up to 3.8, with transition metals' the worst, and 18 bindings with a vacancy by 0.07 eV and up to 0.2, and all three heats at saturation were 0.3 to 0.7 eV too high; no compound was checked."}, "notes": ["One atom of La took the place of one of Pd in a supercell of 64 atoms that repeats every 10.7 Å, and the atoms were relaxed in the fixed cell. Each of two unlike sites was calculated.", "An element's sites are numbered in the order in which the structure lists them."], "structure": {"cell": {"a": 7.357, "b": 5.353, "c": 6.41}, "sites": [["Pd", "4a", 0, 0, 0], ["Pd", "8g", 0.1942, 0.3451, 0.25], ["S", "4c", 0, 0.6918, 0.25]], "relaxed_in": "r²SCAN", "starting_structure": "a calculated one from the Materials Project"}, "values": {"replaces": "Pd", "site": ["Pd", "4a", 0, 0, 0], "heat_of_solution_from_its_element_eV": -2.65, "chemical_potential_of_the_replaced_atom_for_that_heat_from_its_element_eV": -0.06, "heat_of_solution_at_saturation_eV": 2.15, "change_of_volume_Å3_per_solute_atom": 13.4}, "ground_state": {"method": "r²SCAN", "program": "dft", "energy_above_hull_meV_per_atom": 0, "magnetic_order": "none"}, "notes_on_the_results": {"notes": ["Its heat of solution on Pd1 is −2.65 eV, counted from double hcp La (space group P6_3/mmc), so dissolving it gives off heat. That is for the growth of the host that favours the solute most, with a chemical potential, counted from the element at 0 K, of −0.06 eV for Pd, in equilibrium with solid Pd₁₆S₇ from the Materials Project. The heat would be −2.60 eV on Pd2. At saturation the heat on Pd1 is 2.15 eV, with chemical potentials, counted from the elements at 0 K, of −4.75 eV for La and −0.01 eV for Pd, in equilibrium with solid Pd₄S from the Materials Project and solid LaPd₃S₄ from the Materials Project. The higher the heat at saturation, the less dissolves there. The other elements' sites weren't calculated, and may be cheaper.", "With the La on Pd1, relaxing moves the nearest atoms: 2 S by 0.28 Å outwards. The La ends 0.90 Å off the site, and as nearest neighbours has 2 S at 2.76 Å and 6 Pd at 2.82 to 3.28 Å. By the cell's stress and the host's bulk modulus, each atom of La would swell the crystal by 13.4 Å³, or 85% of a mean atom's volume. For the fixed cell's strain, 0.05 eV has been taken off its energy there. For a large misfit, larger cells changed the heats by up to 0.2 eV in our three tests, and may change them by more. This state has no moments, and no run started with one on the solute.", "On Pd2 the La would change the volume by +18.8 Å³, and has 2 S at 2.73 to 2.77 Å and 7 Pd at 2.84 to 2.99 Å.", "No site between the atoms was calculated. Each cell was relaxed again after the La had been pushed 0.3 Å off its place, so that no symmetry could hold it. That lowered the cell's energy by 0.22 eV for the lone La on Pd1, and the results above are for that form. A lower form may still have been missed. Zero-point motion and the entropy of vibrations are left out."]}, "run_times": {"this_property": ["Choice of a supercell: 2 s on 16 vCPUs (AMD EPYC).", "r²SCAN single point (8 atoms, 1,152 k-points): 7 s on 16 vCPUs (AMD EPYC).", "r²SCAN single point, 8 runs: from 11 s (8 atoms, 1,152 k-points) to 7.0 min (64 atoms, 144 k-points) on 16 vCPUs (AMD EPYC), summing to 20 min.", "r²SCAN relaxation in a fixed cell, 7 runs (64 atoms, 3×3×3 k-mesh): from 68 s (5 steps) to 4.4 min (8 steps) on 16 vCPUs (AMD EPYC), summing to 16 min.", "Together these used 9.5 vCPU-hours.", "Its runs, timed or not, include those on the perfect crystal, but not any shared ones behind its elements' energies and its competing phases."]}}